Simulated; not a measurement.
{"formula": "Sr2PtRuO6", "space_group": "C2/m", "property": "Mössbauer parameters", "of": {"nucleus": "99Ru"}, "method": {"name": "r²SCAN", "program": "dft", "known_error": "In our tests its isomer shifts missed 11 measured ones by 0.06 mm/s on average, of a range of 1.9."}, "notes": ["The parameters are for atoms at rest. Velocities are for the γ ray of 89.4 keV. The coupling is eQVzz, for the excited level's tabulated quadrupole moment Q of +231 mb (Stone, IAEA, INDC(NDS)-0833, 2021).", "The hyperfine field rests on the calculated magnetic order, leaves out its orbital and dipolar parts, which can be as large, and isn't given as a value. In our tests on two oxides, with parallel spins, it was 0.9 and 2.9 times the measured one.", "The isomer shift is against Ru metal, from the density at the nucleus by a straight line that is fitted to the measured shifts of 11 sites. Four of those are complex ions, which we calculated in salts of our own choice. We haven't compared this nucleus's calculated couplings with measured ones.", "Spin–orbit coupling is left out, which can move the gradients at and beside Pt. In our tests it moved some heavy elements' by next to nothing, and Bi's in Bi₂Se₃ by over half.", "The gradients are those of the magnetic state, whose order, uneven filling of the orbitals or slight distortion can give a site a gradient or an asymmetry that the structure's symmetry forbids.", "The gradient at Ru depends on how its open d shell is filled, which spin–orbit coupling, left out here, can change. In our tests on four salts of Fe with nearly degenerate d orbitals, the splittings were mostly 1.6 to 3 times too large.", "The remaining notes are on the crystal's structure and ground state.", "Without a U, r²SCAN can turn an insulating oxide or halide with moments into a metal.", "The magnetic orders were compared without spin–orbit coupling, which is strong on Ru, and can change which is lowest.", "r²SCAN can give a metal moments that are too large, or that the real one lacks, and can choose the wrong order."], "caution": "The crystal's structure or ground state is in some doubt; see the notes after the results.", "values": {"sites": {"Ru": {"isomer_shift_mm_per_s": 0.03, "quadrupole_coupling_mm_per_s": -1.21, "Vzz_1e21_V_per_m2": -15.6, "asymmetry": 0.14, "Vzz_axis": "towards a neighbouring O", "contact_hyperfine_field_T": null}}}, "structure": {"cell": {"a": 10.792, "b": 5.365, "c": 4.941, "beta": 108.81}, "sites": [["Sr", "4i", 0.2308, 0, 0.7129], ["Pt", "2a", 0, 0, 0], ["Ru", "2d", 0, 0.5, 0.5], ["O", "4i", 0.3267, 0, 0.2339], ["O", "8j", 0.0708, 0.2475, 0.2984]], "relaxed_in": "r²SCAN", "starting_structure": "a calculated one from the Alexandria database"}, "ground_state": {"method": "r²SCAN", "program": "dft", "energy_above_hull_meV_per_atom": 57, "magnetic_order": "ferrimagnetic", "kind_of_order_is_decided_in_this_method": false}, "notes_on_the_results": {"notes": ["At Ru the calculation gives a contact hyperfine field of −42.4 T, counted as positive along the crystal's net spin moment.", "By Löwdin's projections, Ru's d orbitals hold 5.98 electrons, and dxy + dx²−y² − (dxz + dyz)/2 − dz² is −0.07, with z along the axis of Vzz. These counts move charge from anions to cations, so they compare only between sites with like neighbours, and to about 0.03 electron. A positive imbalance makes Vzz more positive, but uneven p orbitals, which aren't counted, often outweigh it.", "The remaining notes are on the crystal's structure and ground state.", "The magnetic order is undecided, since the lowest states are too close to rank with confidence."]}, "run_times": {"this_property": ["r²SCAN single point with electric field gradients, 2 runs (10 atoms, spin-polarised): 59 s (1,512 k-points) and 1.9 min (3,264 k-points) on 16 vCPUs (AMD EPYC).", "r²SCAN single point (10 atoms, 672 k-points, spin-polarised): 35 s on 16 vCPUs (AMD EPYC).", "Together these used 56 vCPU-minutes."]}}